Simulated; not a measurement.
{"formula": "InGa3N4", "space_group": "P3m1", "property": "Pockels effect", "method": {"name": "r²SCAN perturbation theory for χ⁽²⁾, the Raman tensors, the Born charges and the vibrations at Γ, in a clamped cell at 0 K and at low optical frequency", "program": "The DFT code, with our own scripts for combining those by Veithen, Gonze and Ghosez's formula", "known_error": "In our tests on three crystals whose gaps in r²SCAN are under 1.5 eV, CdSe's r was 0.9 times the measured one, GaAs's 1.4 times, and CuCl's had the wrong sign."}, "notes": ["r is in Voigt's notation, with x along a and z along c. Symmetry gives the entries that aren't listed, and all change sign in the inverted crystal.", "Each largest value is over all polarisations of the light and directions of the field. The field's sense, which isn't given, is the one that makes r positive, and its parts' signs follow that.", "A field E changes the refractive index n by −n³rE/2."], "structure": {"cell": {"a": 3.267, "c": 10.718}, "sites": [["In", "1a", 0, 0, 0], ["Ga", "1a", 0, 0, 0.4997], ["Ga", "1b", "1/3", "2/3", 0.2605], ["Ga", "1b", "1/3", "2/3", 0.7387], ["N", "1a", 0, 0, 0.2031], ["N", "1a", 0, 0, 0.6814], ["N", "1b", "1/3", "2/3", 0.4422], ["N", "1b", "1/3", "2/3", 0.9181]], "relaxed_in": "r²SCAN", "starting_structure": "a calculated one from the Alexandria database"}, "values": {"largest_r_pm_per_V": 1.39, "largest_n3r_pm_per_V": 20.9, "largest_n3r_over_the_permittivity_along_the_field_pm_per_V": 1.92, "of_the_largest_r": {"light_polarised": "at θ = 64° from z and φ = 30° from x", "field": "at θ = 52° from z and φ = 30° from x", "electrons_part_pm_per_V": 1.07, "ions_part_pm_per_V": 0.33, "clamped_permittivity_along_the_field": 10.9, "vibrations_that_give_most": [{"frequency_cm-1": 506, "part_pm_per_V": 0.25, "kinetic_energy": "86% on N and 14% on Ga"}, {"frequency_cm-1": 560, "part_pm_per_V": 0.19, "kinetic_energy": "91% on N"}, {"frequency_cm-1": 496, "part_pm_per_V": -0.14, "kinetic_energy": "84% on N and 16% on Ga"}]}, "r_pm_per_V": {"r13": -1.09, "r51": -0.91, "r22": 0.48, "r33": 0.16}, "electrons_parts_pm_per_V": {"r13": -0.43, "r51": -0.41, "r22": 0.69, "r33": -1.34}, "ions_parts_pm_per_V": {"r13": -0.66, "r51": -0.5, "r22": -0.21, "r33": 1.5}, "refractive_indices_for_light_polarised": {"across c": 2.458, "along c": 2.512}}, "ground_state": {"method": "r²SCAN", "program": "dft", "energy_above_hull_meV_per_atom": 64, "magnetic_order": "none"}, "notes_on_the_results": {"notes": ["The electrons' response keeps r²SCAN's own gap, which is about 1.1 eV on its k-mesh, though a mesh can miss the band edges. The cell is clamped, as above its acoustic resonances, so the part that a piezoelectric strain adds is left out.", "The product n³r is largest for about the same light and field as r.", "The ratio of n³r to the clamped permittivity along the field is largest for about the same light and field as r.", "The remaining notes are on the crystal's structure and ground state.", "At its size, the gap in r²SCAN is typically 20 to 40% too narrow, by our tests, and can be under half the real one."]}, "run_times": {"this_property": ["r²SCAN DFPT Raman tensors and χ⁽²⁾ with their ground state (8 atoms, 147 k-points, 1,944-point k-mesh for the density and further k-points of its own for the field's response): 4.2 min on 16 vCPUs (AMD EPYC).", "r²SCAN DFPT Γ-point phonons, permittivity and Born charges with their ground state (8 atoms, 225 k-points, 972-point k-mesh for the density and further k-points of its own for the field's response): 68 s on 16 vCPUs (AMD EPYC).", "Together these used 85 vCPU-minutes."]}}